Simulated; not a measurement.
{"formula": "ZrCuGeAs", "space_group": "P4/nmm", "property": "surface energy and work function", "of": {"face": "(1 1 2)", "termination": "As, with Zr at 0.24 Å beneath it as cut"}, "method": {"name": "r²SCAN on a slab", "program": "dft", "known_error": "In our r²SCAN tests, work functions were 0.2 eV too low on average and up to 0.7 (37 faces of 16 crystals), and five elements' mean surface energies within 21% of measurement; compounds' are untested."}, "notes": ["The surface stress is rough: in our test on one face of a metal, it went from 0.8 to 1.9 N/m with the mesh and the thickness.", "The cut breaks 6.9 Cu–As (2.50 Å), 6.9 Zr–As (2.80 Å), 6.9 Zr–Cu (3.23 Å), 6.9 Zr–Ge (2.87 Å), 6.9 Zr–Zr (3.71 Å), 3.5 Cu–Cu (2.62 Å) and 3.5 Ge–Ge (2.62 Å) bonds per nm², for the two new faces together.", "The slab is bare and stoichiometric. A learned potential (PET-OMat) chose its cut and starting positions, from which r²SCAN relaxed it. A reconstruction may have been missed, and no other thickness was tried."], "values": {"surface_energy_J_per_m2": 1.25, "work_function_eV": 4.4, "tensile_surface_stress_averaged_over_directions_N_per_m": 2.2, "outer_atoms_move_out_from_slab_middle_A": {"As": 0.08}}, "structure": {"origin_choice": 2, "cell": {"a": 3.711, "c": 9.67}, "sites": [["Zr", "2c", 0.25, 0.25, 0.2733], ["Cu", "2a", 0.75, 0.25, 0], ["Ge", "2b", 0.75, 0.25, 0.5], ["As", "2c", 0.25, 0.25, 0.8263]], "relaxed_in": "r²SCAN", "starting_structure": "a calculated one from the Materials Project", "slab": {"atoms": 40, "thickness_A": 11.5, "surface_cell": {"a": 5.25, "b": 11.0, "gamma": 90.0}}}, "ground_state": {"method": "r²SCAN", "program": "dft", "energy_above_hull_meV_per_atom": 2, "magnetic_order": "none"}, "run_times": {"this_property": ["The learned potential PET-OMat, first guess at the structure, which DFT may not use (8 atoms): 14 s on 4 vCPUs (AMD EPYC).", "The learned potential PET-OMat, screening and relaxations of candidate slabs, 3 runs (at most 112 atoms): from 33 s (1 face) to 2.9 min (12 faces) on 16 vCPUs (AMD EPYC), summing to 4.1 min.", "r²SCAN relaxation in a fixed cell, 3 runs (cell with vacuum): from 15 s (16 atoms, 100 k-points, 4 steps) to 66 s (40 atoms, 28 k-points, 6 steps) on 16 vCPUs (AMD EPYC), summing to 2.1 min.", "r²SCAN single point, 3 runs (cell with vacuum): from 13 s (16 atoms, 225 k-points) to 42 s (24 atoms, 90 k-points) on 16 vCPUs (AMD EPYC), summing to 95 s.", "r²SCAN single point, 3 runs (8 atoms): from 25 s (1,575 k-points) to 1.9 min (1,595 k-points) on 4 vCPUs (AMD EPYC), summing to 3.1 min.", "Together these used 2.3 vCPU-hours.", "These runs were for 3 cuts of its faces together."]}}